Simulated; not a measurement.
{"formula": "CsS3", "space_group": "P-1", "property": "Bader charges", "method": {"name": "r²SCAN+rVV10, with Bader's analysis of the density", "program": "our DFT code", "known_error": "In our tests on over 100 crystals, our DFT code's and VASP's mean charges of an element differed by 0.01 e in the median, and by about 0.3 e at most, in perchlorates, where our DFT code's match a calculation with all the electrons."}, "notes": ["Sites are numbered by element in the order of the structure's list, and are given only where an element's atoms differ by 0.05 e or more.", "A Bader charge is not an oxidation state: in a salt it's usually smaller, and in an alloy it also counts how the atoms share the space.", "Our own script averages the atoms' charges, and gives any maximum of the density on a bond between two like atoms of a non-metal or metalloid to those atoms.", "The remaining notes are on the crystal's structure and ground state.", "A crystal with this formula and space group has been made, but this one began from another, predicted structure, and needn't have the same arrangement of atoms.", "The gap in r²SCAN+rVV10 is typically 20 to 30% too narrow, by our tests."], "caution": "The crystal's structure or ground state is in some doubt; see the notes after the results.", "values": {"mean_charges_e": {"Cs": 0.83, "S": -0.28}, "charges_of_unlike_sites_e": {"S1": -0.13, "S2": -0.14, "S3": -0.16, "S4": -0.12, "S5": -0.55, "S6": -0.56}, "mean_basin_volumes_Å3": {"Cs": 37.2, "S": 28.9}}, "structure": {"cell": {"a": 6.061, "b": 8.544, "c": 9.773, "alpha": 88.23, "beta": 91.06, "gamma": 84.38}, "sites": [["Cs", "2i", 0.2247, 0.253, -0.0381], ["Cs", "2i", 0.4622, 0.2733, 0.525], ["S", "2i", 0.1317, 0.6403, 0.7257], ["S", "2i", -0.0143, 0.1418, 0.374], ["S", "2i", 0.0634, 0.538, 0.3214], ["S", "2i", 0.1534, 0.9891, 0.2438], ["S", "2i", 0.2993, 0.5635, 0.1797], ["S", "2i", 0.5225, 0.9656, 0.7607]], "relaxed_in": "r²SCAN+rVV10", "starting_structure": "a calculated one from the Open Quantum Materials Database"}, "ground_state": {"method": "r²SCAN+rVV10", "program": "our DFT code", "energy_above_hull_meV_per_atom": 22, "magnetic_order": "none"}, "notes_on_the_results": {"notes": ["The remaining notes are on the crystal's structure and ground state.", "The crystal's relaxation moved far from the starting structure.", "The crystal lies 22 meV per atom above another structure of this formula, a measured one (COD 2310719) in space group P-1 too but with its atoms arranged differently."]}, "run_times": {"this_property": ["Our DFT code, r²SCAN+rVV10 single point with Bader charges (16 atoms, 84 k-points): 8 s on 16 vCPUs (AMD EPYC)."]}}